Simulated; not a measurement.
{"formula": "AlAs", "space_group": "F-43m", "property": "the optical frequencies, with the atoms that move in each", "method": {"name": "lattice dynamics at Γ, starting from the crystal as relaxed in MS2", "program": "VASP 6.6.1", "run_in": "MS2", "as_run": ["VASP calculated the vibrations at Γ from displacements in MS2, for the relaxed crystal."], "in_general": "The harmonic frequencies at the zone centre of the primitive cell are calculated in the ground state's own method and magnetic order, for a metal or an insulator. They leave out the longitudinal shift, anharmonicity and the rest of the zone, so they can't show that a crystal is stable. Against 15 or more crystals' measurements, r²SCAN's and HSE06's highest frequency was typically 2 or 3% off, more if soft. Our DFT code gives the force constants, or VASP the forces on displaced atoms, from which our own scripts take them. The scripts impose the crystal's symmetry and the acoustic sum rule, and find the modes."}, "notes": ["VASP calculated the vibrations at Γ from displacements in MS2, for the relaxed crystal."], "values": {"lowest_optical_vibration_at_Γ_in_cm⁻¹": 366, "highest_vibration_at_Γ_without_the_longitudinal_shift_in_cm⁻¹": 366}, "structure": {"cell": {"a": 5.664}, "sites": [["Al", "4a", 0, 0, 0], ["As", "4c", 0.25, 0.25, 0.25]], "relaxed_in": "MS2", "starting_structure": "a measured one from the Crystallography Open Database"}, "notes_on_the_results": {"notes": ["Optical vibrations at Γ in cm⁻¹: 366 (×3). Its kinetic energy is 74% Al and 26% As. In a polar crystal these are the transverse frequencies.", "Each element's frequency in cm⁻¹, if one of its atoms moved in every primitive cell, all in step, with the other atoms held, as a root mean square over sites and directions: Al 313 and As 188. The root mean square of all the frequencies at Γ, with the three acoustic ones as zero, is 258 cm⁻¹."]}, "run_times": {"this_calculation": ["VASP, MS2 forces in one displaced cell for Γ phonons, 4 runs (2 atoms, 7×7×7 k-mesh): 16 to 21 s each on 16 vCPUs, summing to 74 s."]}}